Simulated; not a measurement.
{"formula": "Pr6RuBr10", "space_group": "P-1", "property": "band gap", "method": {"name": "HSE06, without phonons or spin–orbit coupling", "program": "our DFT code", "known_error": "We have no test on such magnets, and in our tests on 44 magnetic insulators of 3d metals HSE06 missed the measured gap by 0.7 eV on average."}, "notes": ["Whether the gap is direct is judged in the zone of the magnetic cell, which is twice as large as the crystal's primitive cell and folds its bands.", "In our tests on eight semiconductors of Ru or Ir, HSE06's gaps were 0.3 eV wider than measured on average, and r²SCAN's were the nearer in six.", "Real 4f levels can lie within the gap, and absorb light below it.", "An atomic sphere holds only a third to three quarters of a 4d or 5d ion's spin.", "The remaining notes are on the crystal's structure and ground state.", "Pr is calculated as trivalent, with its 4f electrons held in the core, so their moment and levels are left out. Its PAW file is pslibrary's, regenerated with an added f projector that was set by agreement with VASP.", "r²SCAN+rVV10 can choose the wrong magnetic order, or give one to a crystal that really has none."], "values": {"band_gap_eV": 0.66, "gap_type": "direct", "least_direct_gap_eV": 0.66, "sizes_of_the_largest_moments_within_atomic_spheres_μB": {"Ru": 0.23, "Pr": 0.1}}, "structure": {"cell": {"a": 7.627, "b": 9.436, "c": 9.352, "alpha": 110.23, "beta": 97.63, "gamma": 107.48}, "sites": [["Pr", "2i", 0.0188, 0.6935, 0.8986], ["Pr", "2i", 0.1234, 0.0423, 0.7508], ["Pr", "2i", 0.3873, 0.1553, 0.1992], ["Ru", "1a", 0, 0, 0], ["Br", "2i", 0.0976, 0.3706, 0.8267], ["Br", "2i", 0.1785, 0.7224, 0.6273], ["Br", "2i", 0.2715, 0.0783, 0.462], ["Br", "2i", 0.3831, 0.4813, 0.2856], ["Br", "2i", 0.4472, 0.8223, 0.082]], "relaxed_in": "r²SCAN+rVV10", "starting_structure": "a calculated one from the Materials Project"}, "ground_state": {"method": "r²SCAN+rVV10", "program": "our DFT code", "energy_above_hull_meV_per_atom": 0, "band_gap_eV": 0.33, "magnetic_order_without_4f_moments": "antiferromagnetic"}, "run_times": {"this_property": ["Our DFT code, HSE06 single point with band energies, 2 runs (34 atoms, 4 k-points, bands at 6 k-points, spin-polarised): 16 to 37 min each on 32 vCPUs (AMD EPYC).", "Our DFT code, PBEsol+U single point, 4 runs (34 atoms, 4 k-points, spin-polarised): 46 to 54 s each on 4 vCPUs (AMD EPYC), summing to 3.3 min.", "Our DFT code, PBEsol+U search for the lowest filling of the orbitals (34 atoms, 4 k-points, spin-polarised, light settings): 33 s on 4 vCPUs (AMD EPYC).", "Together these used 29 vCPU-hours."]}}